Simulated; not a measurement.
{"formula": "Ca2CuScO3Se", "space_group": "P4/nmm", "property": "relaxed structure and formation energy", "method": {"name": "r²SCAN", "program": "dft", "known_error": "On oxides and halides in our tests, it missed measured formation enthalpies by 0.07 eV per atom and volumes by 1% on average. Its competing phases and elements may have used any of our builds. Put on one zero, their energies agreed within 0.13 meV per atom in nine of ten, but about one magnetic run in fifty ended in another state."}, "notes": ["A learned potential took the relaxation's first steps, and DFT finished it. No distortion of lower symmetry was looked for, except any that an order of spins or orbitals brings, so the crystal may be unstable against one.", "The hull is built from a list of measured and predicted phases of these elements, in the same method. Most of those were relaxed by a learned potential and then loosely by DFT, which in a few left the potential's cell as it was.", "In our tests the cohesive energies of 22 transition metals missed by 0.4 eV per atom on average, and a compound carries its elements' errors in proportion.", "A label such as Ca1 counts that element's sites, in the structure's order.", "Our list of phases has no other structure of this formula, so none was compared.", "r²SCAN puts Cu's and Ag's filled d levels too high, so such a compound's gap is typically 0.8 to 1.5 eV too narrow, and can close."], "values": {"formation_energy_eV_per_atom": -2.654, "energy_above_hull_meV_per_atom": 87, "cohesive_energy_eV_per_atom": 5.55, "band_gap_eV": 1.88, "gap_is_direct": true, "least_direct_gap_eV": 1.88, "density_g_per_cm3": 4.35, "volume_Å3_per_atom": 15.06, "magnetic_order": "none", "dimensions_of_bonding": 3, "is_polar": false, "nearest_neighbours_Å": {"Sc–O": 1.97, "Ca–O": 2.18, "Cu–Se": 2.5}, "neighbours": {"Ca1": "4 O at 2.44 Å and 4 Se at 3.17 Å", "Ca2": "9 O (1 at 2.18, 4 at 2.80 and 4 at 2.85 Å)", "Cu": "4 Se at 2.50 Å and 4 Cu at 2.83 Å [CuSe₄ tetrahedron]", "Sc": "5 O (1 at 1.97 and 4 at 2.02 Å) and 1 Se at 3.14 Å [ScO₅Se octahedron, uneven bonds, angles 81 to 99°]", "O1": "1 Sc at 1.97 Å and 5 Ca (1 at 2.18 and 4 at 2.85 Å)", "O2": "2 Sc at 2.02 Å (162° apart) and 4 Ca (2 at 2.44 and 2 at 2.80 Å)", "Se": "4 Cu at 2.50 Å, 1 Sc at 3.14 Å and 4 Ca at 3.17 Å"}, "shortest_distances_of_other_pairs_Å": {"Ca–Sc": 3.27, "Ca–Ca": 3.35, "Ca–Cu": 3.55, "Sc–Sc": 4.0}, "lowest_mixture_of_other_formulas": [{"formula": "CaSc2O4", "space_group": "Pnma", "share_of_atoms": 0.438, "formation_energy_eV_per_atom": -3.692, "structure_is_from": "the Materials Project"}, {"formula": "CaO", "space_group": "Fm-3m", "share_of_atoms": 0.25, "formation_energy_eV_per_atom": -3.219, "structure_is_from": "the Materials Project"}, {"formula": "Cu3Se2", "space_group": "P-42_1m", "share_of_atoms": 0.156, "formation_energy_eV_per_atom": -0.191, "structure_is_from": "the Materials Project"}, {"formula": "CaSe", "space_group": "Fm-3m", "share_of_atoms": 0.125, "formation_energy_eV_per_atom": -2.324, "structure_is_from": "the Materials Project"}, {"formula": "Cu", "share_of_atoms": 0.031}], "energy_above_that_mixture_meV_per_atom": 87}, "structure": {"origin_choice": 2, "cell": {"a": 3.996, "c": 15.088}, "sites": [["Ca", "2c", 0.25, 0.25, 0.1944], ["Ca", "2c", 0.25, 0.25, 0.4166], ["Cu", "2a", 0.75, 0.25, 0], ["Sc", "2c", 0.25, 0.25, 0.6918], ["O", "2c", 0.25, 0.25, 0.5609], ["O", "4f", 0.75, 0.25, 0.2868], ["Se", "2c", 0.25, 0.25, 0.9002]], "relaxed_in": "r²SCAN", "before_relaxation": {"source": "a calculated one from the Open Quantum Materials Database", "space_group": "P4/nmm", "origin_choice": 2, "cell": {"a": 4, "c": 15.033}, "sites": [["Ca", "2c", 0.25, 0.25, 0.1932], ["Ca", "2c", 0.25, 0.25, 0.4163], ["Cu", "2a", 0.75, 0.25, 0], ["Sc", "2c", 0.25, 0.25, 0.6921], ["O", "2c", 0.25, 0.25, 0.5603], ["O", "4f", 0.75, 0.25, 0.2861], ["Se", "2c", 0.25, 0.25, 0.8997]]}}, "notes_on_the_results": {"notes": ["Through its 4 O and 4 Se, Ca1 shares faces with 5 Ca and 4 Sc, edges with 4 Cu, and corners with 8 Ca and 8 Cu. Through its 9 O, Ca2 shares faces with 5 Ca and 4 Sc, edges with 4 Ca, and corners with 8 Ca and 1 Sc. Through its 4 Se, Cu shares edges with 4 Ca and 4 Cu, and corners with 8 Ca, 4 Cu (Cu–Se–Cu 106°) and 4 Sc. Through its 5 O and 1 Se, Sc shares faces with 8 Ca, and corners with 1 Ca, 4 Cu and 4 Sc (Sc–O–Sc 162°).", "The formation energy is relative to fcc Ca, fcc Cu, hcp Sc (ferromagnetic in r²SCAN, unlike the real metal; the moments lower that metal by about 40 meV per Sc atom), O₂ molecules and trigonal Se.", "No moments survive from a start with parallel spins.", "The band gap is direct, at Γ."]}, "run_times": {"relaxation_and_ground_state": ["The learned potential PET-MAD, first guess at the structure, which DFT may not use (16 atoms): 16 s on 4 vCPUs (AMD EPYC).", "r²SCAN single point, 2 runs (16 atoms): 14 s (36 k-points, spin-polarised) and 24 s (196 k-points) on 4 vCPUs (AMD EPYC).", "r²SCAN relaxation (16 atoms, 36 k-points, 6 steps): 14 s on 4 vCPUs (AMD EPYC).", "r²SCAN single point with band energies, 2 runs (16 atoms, 36 k-points): 8 s (bands at 3 k-points) and 16 s (bands at 40 k-points) on 4 vCPUs (AMD EPYC).", "Together these used 6.1 vCPU-minutes."]}}